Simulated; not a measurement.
{"step": "H2O* → OH* + H*", "covered_by": "F*, 16 in the cell, or 14.6 a nm²", "face": "Ir(211)", "about": "Part of a network of reactions for the thermal atomic layer deposition of Ir on itself. The slab was cut from the crystal at rev-vdW-DF2's lattice (a = 3.859 Å), and is 8.5 Å thick, with its lowest 50% of atoms held. It has (111) terraces three atoms wide, between (100) steps. In rev-vdW-DF2's tests of this slab with Cl, CO and an adatom, a finer k-mesh than the energies' moved an energy of adsorption by up to 0.008 eV (0.4%), a wider cell (where the site was the same) by 0.009 eV (0.5%), and more held layers by 0.02 eV (1.2%), where the percentages are of those energies' mean size.", "method": "Plane-wave PAW DFT in our DFT code. rev-vdW-DF2 made the structures and vibrations, from starts that learned potentials proposed, and r²SCAN+rVV10, optB88-vdW and RPBE are single points on those structures. optB88-vdW is close kin to rev-vdW-DF2, so their agreement shows little. RPBE has no dispersion, so it binds large fragments too weakly, to the slab and to each other. A star marks what is adsorbed. Energies are electronic, with no zero-point energy unless they say so. PET-MAD ran with D3 dispersion. The slab is Ir72, with its lowest 36 atoms held, in a cell of 1.09 nm² by 25 Å, with a dipole correction. Its k-mesh is 2×2 shifted for structures and 3×3 shifted for energies, which are extrapolated from a Gaussian smearing of 0.2 eV. Each energy had a search for lower electronic states. rev-vdW-DF2's also tested for a magnet, and the other methods have spin only where it found one. In a bond or a structure the slab's atoms are marked (s) and the layer's (l), and z is from the slab's highest atom under the layer alone. Atoms count as bonded within 1.22 times the sum of their covalent radii plus 0.1 Å, and hollows of different stacking aren't told apart. Wavenumbers are with the slab held still, so by the reduced mass the stretch of a bond to one of its atoms is too low, by up to about half where that atom is much the lighter. The layer is held still too, so the stretch of a heavy atom's bond to one of its light atoms can be several times too low. The layer's copies are spectators, and whatever the equation names is added to them. Every structure has that same count, which stay whole on the slab but are arranged anew, and its energy is taken against the layer alone, as its own search arranged it, which needn't be the lowest way. What is added can squeeze the spectators into the rest of a small cell, which can cost more than on a wide face at this coverage. Only a metal atom that is added, bare or in a complex, may bond to spectators, and not if one of its ligands is their like. Any other bond to one counts as another species, and so as another step. Whether such a layer would form, or last at a process's temperature, isn't tested here. Each reactant and product is at its lowest found, in a cell of its own with the whole layer.", "the_layer_alone_in_rev-vdW-DF2": {"copies_by_their_bonds": {"F to 2 Ir": 10, "F to 1 Ir": 6}}, "search": "The learned potential PET-MAD began 18 scans and 40 guesses with the bonds half made, tried tops in 64 further arrangements of the spectators, and refined the lowest. DFT tried 2 of its lowest paths, and a lower one may exist. Moves between sites, of the spectators too, are taken to be faster than the step.", "known_errors": ["Against 15 barriers of small molecules on Ru, Rh, Ir and NiAl, derived from measurements (three are those of functionals that match molecular beams, one of them RPBE), the mean absolute error was 0.41 eV (46% of the mean size) in rev-vdW-DF2, 0.50 (55%) in r²SCAN+rVV10, 0.35 (39%) in optB88-vdW and 0.16 (18%) in RPBE. On average rev-vdW-DF2 put the 7 from the gas 0.56 eV (77%) too low, the 5 splittings on the surface 0.29 eV (31%) too low and the 3 recombinations 0.28 eV (22%) too high. In rev-vdW-DF2, 29 differences between them of over 0.2 eV (0.87 on average) were 58% off, and 86% had the right sign. So rev-vdW-DF2 missed our pass mark (0.2 eV and 25%, with differences under 50% off and 85% right in sign). RPBE met it. Trends between faces are barely tested. No measured case had a halogen, a precursor or a large ligand, or was on Mo or a silicide.", "That check is of clean faces. Among spectators only two values were checked, water's binding among O on Ru and CO's barrier to burning among O on Rh (with 0.44 of a layer, against the measured 0.5), and the mean absolute error was 0.18 eV (20% of the mean size) in rev-vdW-DF2, 0.33 (37%) in r²SCAN+rVV10, 0.18 (21%) in optB88-vdW and 0.27 (30%) in RPBE. These are too few for a pass.", "A lower arrangement may exist. A fragment that is no step's reactant has seldom had such a start.", "Of 161 random states and tops on covered faces, a search twice as long from another seed found one lower by over 0.1 eV for 29 (18%), by 1.12 eV at most, and only a higher one for 25. It found one for 1 of the 2 that had none.", "In 14 random cases with no spin in the narrower cells, VASP's r²SCAN+rVV10 gave the saddles' heights over their two ends within 0.008 eV of this program's on average (1.0% of their mean size), and 0.04 eV at worst."], "outcome": "The top is a saddle that was converged on DFT's forces, with a negative curvature along its mode. DFT relaxations from its two sides gave the structures before and after it. Those could stop at 0.05 eV/Å, so either may be a shelf and no true minimum.", "top_above_the_reactants_eV": {"covered": {"rev-vdW-DF2": 2.61, "r²SCAN+rVV10": 2.2, "optB88-vdW": 2.65, "RPBE": 3.11, "range": "0.91 eV, 34% of their mean size (0.45 eV without RPBE)"}, "clean": {"rev-vdW-DF2": 0.62, "r²SCAN+rVV10": 0.68, "optB88-vdW": 0.63, "RPBE": 0.64}}, "top_above_the_free_molecule_eV": {"covered": {"rev-vdW-DF2": 0.73, "r²SCAN+rVV10": 0.46, "optB88-vdW": 0.8, "RPBE": 1.73, "range": "1.27 eV, 137% of their mean size (0.34 eV without RPBE)", "signs": "agree"}, "clean": {"rev-vdW-DF2": -0.11, "r²SCAN+rVV10": -0.21, "optB88-vdW": -0.07, "RPBE": 0.36}}, "top_above_the_products_eV": {"covered": {"rev-vdW-DF2": 0.78, "r²SCAN+rVV10": 0.84, "optB88-vdW": 0.81, "RPBE": 0.79, "range": "0.06 eV, 7% of their mean size (0.06 eV without RPBE)"}, "clean": {"rev-vdW-DF2": 1.34, "r²SCAN+rVV10": 1.53, "optB88-vdW": 1.35, "RPBE": 1.3}}, "reaction_energy_eV": {"covered": {"rev-vdW-DF2": 1.83, "r²SCAN+rVV10": 1.36, "optB88-vdW": 1.84, "RPBE": 2.32, "range": "0.96 eV, 52% of their mean size (0.48 eV without RPBE)", "signs": "agree"}, "clean": {"rev-vdW-DF2": -0.73, "r²SCAN+rVV10": -0.84, "optB88-vdW": -0.72, "RPBE": -0.65}}, "rise_of_the_top_from_the_clean_face_eV": {"rev-vdW-DF2": 0.84, "r²SCAN+rVV10": 0.67, "optB88-vdW": 0.88, "RPBE": 1.38, "range": "0.71 eV, 75% of their mean size (0.21 eV without RPBE)", "signs": "agree"}, "rates": {"about": "By transition-state theory, at kT/h over the highest in free energy of the top and the two sides, with no tunnelling, diffusion or count of equivalent paths. Where two fragments meet, a constant is per site, and is to be multiplied by both coverages. The adsorbate's atoms vibrate harmonically on a rigid slab, with imaginary modes and those under 50 cm⁻¹ raised to that, which understates the entropy of what is loosely bound. They leave out the layer's own vibrations and the entropy of its arrangements.", "°C": [200, 300, 400], "forward": {"rev-vdW-DF2_zero_point_change_to_the_top_eV": -0.19, "rev-vdW-DF2_prefactor_over_the_top_at_300_°C_per_s": "8.2e+12", "log10_rate_constant_per_s": {"rev-vdW-DF2": [-13.0, -8.4, -5.2], "r²SCAN+rVV10": [-8.6, -4.8, -2.1], "optB88-vdW": [-13.4, -8.7, -5.4], "RPBE": [-18.3, -12.8, -8.9], "range": [9.7, 8.0, 6.8], "range_without_RPBE": [4.8, 3.9, 3.3]}}, "backward": {"rev-vdW-DF2_zero_point_change_to_the_top_eV": -0.08, "rev-vdW-DF2_prefactor_over_the_top_at_300_°C_per_s": "9.7e+12", "log10_rate_constant_per_s": {"rev-vdW-DF2": [5.5, 6.8, 7.8], "r²SCAN+rVV10": [4.9, 6.3, 7.4], "optB88-vdW": [5.2, 6.6, 7.6], "RPBE": [5.4, 6.8, 7.7], "range": [0.6, 0.5, 0.4], "range_without_RPBE": [0.6, 0.5, 0.4]}}, "from_the_gas": {"about": "Of an ideal gas that is trapped at every collision, and then either leaves or takes this step, on 15 sites a nm². It assumes a free way to where the path begins, which may be a ready hole in the layer, so the real chance may be orders of magnitude lower.", "collisions_per_site_and_s_at_10_Pa": [19000.0, 17000.0, 16000.0], "log10_chance_per_collision_if_the_way_in_is_free": {"rev-vdW-DF2": [-10.6, -9.3, -8.4], "r²SCAN+rVV10": [-7.7, -7.0, -6.4], "optB88-vdW": [-11.4, -10.0, -9.0], "RPBE": [-21.3, -18.2, -16.0], "range": [13.6, 11.2, 9.6], "range_without_RPBE": [3.7, 3.0, 2.6]}}}, "in_rev-vdW-DF2": {"apart": {"H2O*": "O to 1 Ir", "H*": "H to 1 Ir", "OH*": "O to 2 Ir"}, "along_the_path": {"before": {"eV_against_the_top_on_the_structures_mesh": -1.67, "parting_O1–H2_Å": 0.99, "bonded": "O to 1 Ir"}, "top": {"eV_against_the_top_on_the_structures_mesh": 0.0, "parting_O1–H2_Å": 1.61, "bonded": "O to 1 Ir; H to 1 Ir"}, "after": {"eV_against_the_top_on_the_structures_mesh": -0.3, "parting_O1–H2_Å": 2.58, "bonded": "O to 1 Ir; H to 2 Ir"}}, "at_the_top": {"bonds_to_the_slab_Å": {"O1–Ir(s)": [2.0], "H2–Ir(s)": [1.72]}, "own_bonds_Å": {"O1–H3": 1.0}, "bader_charge_e": -0.1, "bader_charges_e": {"O1": -0.87, "H2": 0.16, "H3": 0.61}, "work_function_eV": {"the_layer_alone": 7.88, "with_it": 7.75}, "wavenumbers_cm-1": "718i 283 303 530 538 843 1039 1214 3275", "to_the_nearest_spectators_Å": ["H3–F(l) 1.70", "O1–F(l) 2.45", "O1–F(l) 2.93"], "structure_Å": "O1 0.00 0.00 0.98; H2 -1.29 -0.45 0.12; H3 -0.48 0.76 1.40; Ir(s) 0.69 0.56 -0.81; Ir(s) -1.74 -0.34 -1.53; F(l) -1.74 1.85 1.06; F(l) 0.25 -2.38 0.45; F(l) 1.96 2.07 1.61"}}, "run_times": ["a search for a fragment's layers with the learned potential PET-MAD (98 atoms): 3,313 s on 16 vCPUs (AMD EPYC).", "anneals by molecular dynamics, and relaxations with a learned potential, and not DFT (88 atoms): 56 s on one shared H100.", "relaxations with a learned potential, and not DFT (88 atoms): 1 s on one shared H100.", "rev-vdW-DF2 relaxation of a slab in our DFT code, 5 runs (88 atoms): 73 to 171 s each on 16 vCPUs (AMD EPYC, Intel Xeon).", "rev-vdW-DF2 single point on a slab in our DFT code, with a search for lower electronic states, 3 runs (88 to 91 atoms): 56 to 442 s each on 16 vCPUs (AMD EPYC).", "a search for a fragment's poses with the learned potential PET-MAD (75 atoms): 208 s on 16 vCPUs (AMD EPYC).", "a search for a step's saddles with the learned potential PET-MAD, 2 runs (75 to 91 atoms): 414 to 1,973 s each on 16 vCPUs (AMD EPYC).", "a search for a fragment's poses among spectators with the learned potential PET-MAD (91 atoms): 419 s on 16 vCPUs (Intel Xeon).", "rev-vdW-DF2 search for a saddle and its ends in our DFT code, with the learned potential PET-MAD choosing the steps (91 atoms): 678 s on 16 vCPUs (Intel Xeon).", "r²SCAN+rVV10 single point on a slab in our DFT code, with a search for lower electronic states, 2 runs (88 to 91 atoms): 198 to 384 s each on 16 vCPUs (AMD EPYC, Intel Xeon).", "optB88-vdW single point on a slab in our DFT code, with a search for lower electronic states, 2 runs (88 to 91 atoms): 73 to 119 s each on 16 vCPUs (AMD EPYC, Intel Xeon).", "RPBE single point on a slab in our DFT code, with a search for lower electronic states, 2 runs (88 to 91 atoms): 63 to 67 s each on 16 vCPUs (AMD EPYC, Intel Xeon).", "rev-vdW-DF2 force constants of an adsorbate by finite differences in our DFT code (91 atoms): 921 s on 16 vCPUs (Intel Xeon)."]}